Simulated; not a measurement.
{"formula": "LaCo2SnN", "space_group": "Cmcm", "property": "electric field gradients and quadrupole couplings", "method": {"name": "r²SCAN", "program": "dft", "known_error": "In our tests on 74 crystals, none a known magnet or with a U, 83 quadrupole couplings lay typically 10% from the measured ones, but small ones can be far off, and in four salts with nearly degenerate d orbitals Fe's Mössbauer splittings were mostly 1.6 to 3 times too large."}, "notes": ["The gradients are for atoms at rest. Vzz is the tensor's principal value of largest size. A coupling is the size of eQVzz/h, for the isotope's tabulated quadrupole moment Q (Stone, IAEA, INDC(NDS)-0833, 2021).", "Spin–orbit coupling is left out, which can move the gradients at and beside Sn. In our tests it moved some heavy elements' by next to nothing, and Bi's in Bi₂Se₃ by over half.", "The gradients are those of the magnetic state, whose order, uneven filling of the orbitals or slight distortion can give a site a gradient or an asymmetry that the structure's symmetry forbids. Where it makes a site's atoms differ, the largest is given. An NQR line leaves out the hyperfine field of that order, which would split it.", "The remaining notes are on the crystal's structure and ground state.", "r²SCAN can give a metal moments that are too large, or that the real one lacks, and can choose the wrong order.", "r²SCAN puts the magnetic metals Cr, Fe and Co too low in energy beside many of their compounds, so this crystal's energy above the hull may be too high."], "caution": "Some of these results are doubtful; see the notes after them.", "structure": {"cell": {"a": 4.048, "b": 11.722, "c": 6.971}, "sites": [["La", "4c", 0, 0.4464, 0.25], ["Co", "8f", 0, 0.1462, 0.0587], ["Sn", "4c", 0, 0.7263, 0.25], ["N", "4a", 0, 0, 0]], "relaxed_in": "r²SCAN", "starting_structure": "a calculated one from the Alexandria database"}, "values": {"sites": {"La": {"Vzz_1e21_V_per_m2": -8.84, "asymmetry": 0.08, "isotope": "139La", "quadrupole_coupling_size_MHz": 44.0, "highest_NQR_line_MHz": 9.43}, "Co": {"Vzz_1e21_V_per_m2": 5.18, "asymmetry": 0.01, "Vzz_axis": "at 21° to its shortest bond (to N)", "isotope": "59Co", "quadrupole_coupling_size_MHz": 52.6, "highest_NQR_line_MHz": 11.3}, "Sn": {"Vzz_1e21_V_per_m2": -5.12, "asymmetry": 0.89}, "N": {"Vzz_1e21_V_per_m2": -1.72, "asymmetry": 0.18, "isotope": "14N", "quadrupole_coupling_size_MHz": 0.848, "highest_NQR_line_MHz": 0.674}}}, "ground_state": {"method": "r²SCAN", "program": "dft", "energy_above_hull_meV_per_atom": 105, "magnetic_order": "antiferromagnetic"}, "notes_on_the_results": {"notes": ["Among the atoms of Co, Vzz lies along 2 different directions.", "By Löwdin's projections, Co's d orbitals hold 7.78 electrons, and dxy + dx²−y² − (dxz + dyz)/2 − dz² is +0.41, with z along the axis of Vzz. These counts move charge from anions to cations, so they compare only between sites with like neighbours, and to about 0.03 electron. A positive imbalance makes Vzz more positive, but uneven p orbitals, which aren't counted, often outweigh it.", "At La, Sn and N, a coarser mesh of k-points may change the gradient by up to a quarter, or by 0.04 × 10²¹ V/m² where it is small.", "Where the asymmetry is near 1, Vzz's sign and axis say little."]}, "run_times": {"this_property": ["r²SCAN single point with electric field gradients, 2 runs (20 atoms, spin-polarised): 53 s (270 k-points) and 1.7 min (576 k-points) on 16 vCPUs (AMD EPYC).", "r²SCAN single point (20 atoms, 336 k-points, spin-polarised): 85 s on 16 vCPUs (AMD EPYC).", "Together these used 65 vCPU-minutes."]}}